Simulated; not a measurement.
{"formula": "Er3Pd20P6", "space_group": "Fm-3m", "property": "electric field gradients and quadrupole couplings", "method": {"name": "r²SCAN", "program": "our DFT code", "known_error": "In our tests on 74 crystals, 83 quadrupole couplings of various elements lay typically 10% from the measured ones, and within 25% four times in five, though small ones can be far off."}, "notes": ["The gradients are for atoms at rest. Vzz is the tensor's principal value of largest size. A site's number counts its element's sites in the structure's order.", "In our tests on five metals of lanthanides with 4f in the core, each relaxed in both codes, our DFT code's and VASP's gradients at atoms other than the lanthanide and Pt differed by up to a quarter, and small ones and their asymmetries by more.", "The remaining notes are on the crystal's structure and ground state.", "Er is calculated as trivalent, with its 4f electrons held in the core, so their moment and levels are left out. Its PAW file is pslibrary's, regenerated with an added f projector that was set by agreement with VASP."], "caution": "Some of these results are doubtful; see the notes after them.", "structure": {"cell": {"a": 12.151}, "sites": [["Er", "4a", 0, 0, 0], ["Er", "8c", 0.25, 0.25, 0.25], ["Pd", "32f", 0.3838, 0.3838, 0.3838], ["Pd", "48h", 0, 0.1726, 0.1726], ["P", "24e", 0.2632, 0, 0]], "relaxed_in": "r²SCAN", "starting_structure": "a calculated one from the Materials Project"}, "values": {"sites": {"Er1": {"Vzz_1e21_V_per_m2": 0.0}, "Er2": {"Vzz_1e21_V_per_m2": 0.0}, "Pd1": {"Vzz_1e21_V_per_m2": null}, "Pd2": {"Vzz_1e21_V_per_m2": null}, "P": {"Vzz_1e21_V_per_m2": 0.66, "asymmetry": 0.0, "Vzz_axis": "along ⟨100⟩"}}}, "ground_state": {"method": "r²SCAN", "program": "our DFT code", "energy_above_hull_meV_per_atom": 0, "magnetic_order_without_4f_moments": "none"}, "notes_on_the_results": {"notes": ["In 10²¹ V/m², Vzz comes out as +5.51 (asymmetry 0.00) at Pd1 and +3.74 (asymmetry 0.41) at Pd2. That isn't given as a value, since it's what is left of large parts that cancel, on which our codes have disagreed.", "At P, a coarser mesh of k-points changes the gradient by 14%.", "Among the atoms of P, Vzz lies along 3 different directions.", "By Löwdin's projections, P's p orbital along the axis of Vzz holds 1.22 electrons, and the two across it 1.21 each on average. These counts move charge from anions to cations, so they compare only between sites with like neighbours, and to about 0.03 electron. In our tests an imbalance of under 0.2 electron followed the gradient poorly."]}, "run_times": {"this_property": ["Our DFT code, r²SCAN single point with electric field gradients (29 atoms, 6×6×6 k-mesh): 16 s on 16 vCPUs (AMD EPYC).", "Our DFT code, r²SCAN single point with electric field gradients (29 atoms, 5×5×5 k-mesh): 43 s on 4 vCPUs (Intel Xeon).", "Our DFT code, r²SCAN single point (29 atoms, 6×6×6 k-mesh): 33 s on 16 vCPUs (Intel Xeon).", "Together these used 16 vCPU-minutes."]}}